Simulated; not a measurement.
{"material": "Fd-3m YIr₂(100) on Im-3m Nb(100)", "family": "joints between two conductors", "design": {"substrate": "Nb", "film": "YIr2", "fit": 1}, "method": "One abrupt interface between two stoichiometric slabs in vacuum, at 0 K, with the film strained to the substrate. Indices are on the axes of each space group's standard setting. Each crystal was relaxed beforehand in r²SCAN+rVV10 in VASP. The learned potential PET-MAD ranked its faces and endings, and with D3 chose the arrangement, and but for magnetic metals and some other magnets set the film's thinning and inner displacements and each slab's far face, which DFT holds as they are. r²SCAN+rVV10 in our DFT code (PAW, 480 eV, dipole correction) relaxed up to 6 Å on each side of the interface, and the same atoms of each slab alone, for up to three pairs of endings. The values are those of the pair with the highest work of separation less the cost of its two cuts, which is the potential's less what the bare slabs gain in DFT.", "check_against_measurements": {"summary": "The works were compared with published values for 30 pairs. The 6 pairs of solid elements, whose values rest on estimated surface energies, were 0.27 J/m² off (root mean square), but the 24 of a metal on a carbide, nitride or boride, mostly measured as liquid drops and then raised by 28% (the median by which the solid metals' calculated surface energies exceed their liquids' measured surface tensions), were 1.3 J/m² too high on average, and their differences hardly beat predicting none (1.15 against 1.26 J/m²). The work functions of 41 faces, nearly all of elements, were 0.31 eV off, and 0.11 eV too low on average. Works between other compounds, and the distance, are unchecked. About a fifth of the library was added after this comparison: most of its magnets, ordered alloys and semimetals, every crystal of over 24 atoms, and those with Pr, Nd or a noble gas.", "properties": {"work of separation": {"bar": "missed, with an error in a change of 1.18 J/m², against a bar of 0.45 and 1.44 for predicting no change", "least_change_taken_as_resolved": "1.45 J/m²"}, "contact potential": {"bar": "missed, with an error in a change of 0.41 eV, against a bar of 0.30 and 0.82 for predicting no change", "least_change_taken_as_resolved": "0.45 eV"}}}, "warnings": ["Nothing tests how far the two crystals would react in time, or whether this interface could be grown. Other faces, endings or oxygen contents can give very different values."], "caution": "Some of these results are doubtful; see the notes after them.", "substrate": {"formula": "Nb", "space_group": "Im-3m", "lattice_lengths_A": [3.294, 3.294, 3.294], "face": "(100)", "cells_in_the_ending": 1, "outer_planes_before_relaxing": "Nb, Nb at 1.6 Å", "bare_work_function_eV": 3.65}, "film": {"formula": "YIr2", "space_group": "Fd-3m", "lattice_lengths_A": [7.514, 7.514, 7.514], "face": "(100)", "cells_in_the_ending": 1, "outer_planes_before_relaxing": "Ir₂, Y at 0.9 Å, Ir₂ at 1.9 Å, Y at 2.8 Å", "on_the_relaxed_bare_face": "each element's outermost atom lies at a depth of 0.0 Å for Ir and 0.6 Å for Y", "note": "The lattice lengths are the unstrained crystal's, and the bare levels the strained film's.", "bare_work_function_eV": 4.83}, "fit": "2 cells of YIr₂(100) on 5 of Nb(100), with [010] along [02-1], in 54.3 Å² and 77 atoms; the film is strained by −2.0% and −2.0% in the plane and +2.4% along its normal", "values": {"work_of_separation_J_per_m2": 5.0, "shortest_distance_across_A": 2.47, "contact_potential_eV": 1.18}, "standard_errors": {}, "definitions": {"work_of_separation_J_per_m2": "The energy to part the interface into two relaxed slabs, with the film still strained.", "shortest_distance_across_A": "The shortest distance between an atom of the substrate and one of the film.", "contact_potential_eV": "The film's work function less the substrate's, on the bare faces that join."}, "search": ["the learned potential PET-MAD, with D3's dispersion, relaxed 30 placings of 3 pairs of endings, and has a work of separation of 5.35 J/m² for this one", "YIr₂ ends, before relaxing and in one cell of its face, in Ir₂, Y at 0.9 Å, Ir₂ at 1.9 Å, Y at 2.8 Å"], "other_endings": ["in the same DFT with YIr₂ ending in Ir, Y at 0.9 Å, Ir₂ at 1.9 Å, Y at 2.8 Å (the cut goes through a plane of Ir₂, and leaves it partly filled, with Ir), which ranks 0.54 J/m² behind: contact potential +0.12 eV and work of separation 4.73 J/m², with a bare work function of 3.77 eV for YIr₂ and Ir–Nb nearest across (its joined cell's furthest atom, of Ir, moved 2.47 Å; less sure, for a rearranged joined cell)"], "bonding": "shortest distance across 2.47 Å (Ir–Nb, the film's atom first); contacts within 1.17 times their covalent radii and 0.7 Å of both atoms' shortest: Ir–Nb 33.2 per nm² at 2.47–3.12 Å, Y–Nb 5.5 per nm² at 2.99–3.27 Å", "structure": {"cell_A": [[3.294, 6.588, 0.0], [-6.588, 3.294, 0.0], [0.0, 0.0, 38.4]], "symbols": "Nb Nb Nb Nb Nb Nb Nb Nb Nb Nb Nb Nb Nb Nb Nb Nb Nb Nb Nb Nb Nb Nb Nb Nb Nb Nb Nb Nb Nb Nb Nb Nb Nb Nb Nb Y Ir Ir Y Ir Ir Y Ir Ir Y Ir Ir Y Ir Ir Y Ir Ir Y Ir Ir Y Ir Ir Y Ir Ir Y Ir Ir Y Ir Ir Y Ir Ir Y Ir Ir Y Ir Ir", "substrate_atoms": 35, "positions_from_the_learned_potential_A": [[-0.0, 3.29, 7.32], [-1.65, 4.94, 8.79], [-3.29, 3.29, 10.45], [-1.65, 4.94, 12.11], [-3.27, 3.29, 13.73], [-1.62, 4.96, 15.34], [-3.29, 3.32, 16.97], [-0.0, 6.58, 7.32], [-1.65, 8.23, 8.79], [-3.29, 6.59, 10.45], [-1.65, 8.24, 12.11], [-3.31, 6.59, 13.73], [-1.58, 8.18, 15.28], [-3.34, 6.55, 16.99], [-3.3, 3.29, 7.32], [-4.94, 4.94, 8.79], [-6.59, 3.29, 10.45], [-4.94, 4.94, 12.11], [-0.01, 0.01, 13.74], [-4.95, 4.95, 15.35], [-3.22, 9.76, 16.92], [-3.3, 6.58, 7.32], [1.65, 4.94, 8.79], [0.0, 3.29, 10.45], [1.65, 4.94, 12.11], [-0.01, 3.29, 13.77], [1.59, 4.91, 15.42], [-0.1, 3.3, 17.25], [3.29, 6.58, 7.32], [-1.65, 1.64, 8.79], [0.0, 6.59, 10.45], [-1.65, 1.65, 12.11], [0.03, 6.58, 13.77], [-1.62, 1.66, 15.46], [0.1, 6.64, 17.25], [0.36, 1.28, 31.08], [-3.42, 8.26, 30.21], [-4.11, 2.55, 30.21], [1.18, 7.05, 29.12], [-5.82, 3.34, 28.32], [-1.7, 7.47, 28.33], [2.0, 4.58, 27.28], [-5.0, 4.99, 26.38], [-0.88, 0.88, 26.38], [-2.12, 8.7, 25.4], [-4.18, 6.64, 24.44], [1.59, 5.82, 24.44], [0.38, 1.29, 23.47], [-3.36, 8.28, 22.46], [-4.21, 2.55, 22.49], [1.22, 7.03, 21.66], [-5.94, 3.31, 20.4], [-1.7, 7.4, 20.66], [1.83, 4.7, 19.49], [-4.96, 4.95, 18.44], [-1.18, 1.16, 18.6], [-1.29, 6.23, 31.08], [-1.77, 3.32, 30.21], [0.83, 4.2, 30.21], [-3.76, 5.41, 29.12], [-0.88, 4.99, 28.32], [-0.06, 2.53, 28.33], [-2.94, 2.94, 27.28], [-0.06, 6.64, 26.38], [-2.52, 5.82, 26.38], [-0.47, 3.76, 25.4], [-2.53, 1.7, 24.44], [-3.35, 4.17, 24.44], [-1.31, 6.23, 23.56], [-1.69, 3.34, 22.54], [0.78, 4.16, 22.51], [-3.82, 5.45, 21.52], [-0.91, 5.06, 20.76], [0.02, 2.54, 20.58], [-2.91, 2.91, 19.9], [-1.75, 8.21, 18.26], [-1.7, 5.08, 18.31]], "relaxed_positions_A": [[-0.0, 3.29, 7.32], [-1.65, 4.94, 8.79], [-3.29, 3.29, 10.45], [-1.65, 4.94, 12.11], [-3.27, 3.29, 13.72], [-1.6, 4.91, 15.32], [-3.25, 3.29, 16.95], [-0.0, 6.58, 7.32], [-1.65, 8.23, 8.79], [-3.29, 6.59, 10.45], [-1.65, 8.24, 12.11], [-3.3, 6.59, 13.73], [-1.6, 8.2, 15.27], [-3.28, 6.52, 17.01], [-3.3, 3.29, 7.32], [-4.94, 4.94, 8.79], [-6.59, 3.29, 10.45], [-4.94, 4.94, 12.11], [0.0, 0.01, 13.73], [-4.95, 4.94, 15.34], [-3.16, 9.76, 16.98], [-3.3, 6.58, 7.32], [1.65, 4.94, 8.79], [0.0, 3.29, 10.45], [1.65, 4.94, 12.11], [0.0, 3.29, 13.78], [1.65, 4.91, 15.44], [-0.07, 3.27, 17.21], [3.29, 6.58, 7.32], [-1.65, 1.64, 8.79], [0.0, 6.59, 10.45], [-1.65, 1.65, 12.11], [0.02, 6.57, 13.78], [-1.6, 1.61, 15.43], [0.11, 6.6, 17.17], [0.32, 1.33, 31.09], [-3.46, 8.31, 30.22], [-4.15, 2.59, 30.22], [1.14, 7.1, 29.12], [-5.86, 3.38, 28.33], [-1.74, 7.52, 28.34], [1.96, 4.63, 27.29], [-5.04, 5.04, 26.39], [-0.92, 0.93, 26.39], [-2.16, 8.74, 25.41], [-4.22, 6.68, 24.45], [1.55, 5.86, 24.45], [0.33, 1.33, 23.5], [-3.39, 8.33, 22.5], [-4.24, 2.59, 22.52], [1.19, 7.07, 21.65], [-5.97, 3.32, 20.43], [-1.71, 7.43, 20.73], [1.81, 4.73, 19.45], [-4.96, 5.0, 18.46], [-1.21, 1.17, 18.6], [-1.33, 6.27, 31.09], [-1.81, 3.37, 30.22], [0.79, 4.24, 30.22], [-3.8, 5.45, 29.12], [-0.92, 5.03, 28.33], [-0.1, 2.57, 28.34], [-2.98, 2.98, 27.29], [-0.1, 6.68, 26.39], [-2.56, 5.87, 26.39], [-0.51, 3.8, 25.41], [-2.57, 1.74, 24.45], [-3.39, 4.21, 24.45], [-1.35, 6.27, 23.58], [-1.72, 3.37, 22.57], [0.74, 4.22, 22.53], [-3.87, 5.5, 21.54], [-0.97, 5.09, 20.79], [-0.01, 2.59, 20.6], [-2.93, 2.95, 19.9], [-1.7, 8.15, 18.29], [-1.62, 5.06, 18.34]], "largest_force_eV_per_A": 0.059}, "notes_on_the_results": {"warnings": ["The joined cell has rearranged, moving an atom of Ir in YIr₂ by 2.2 Å, and another search could end elsewhere."]}, "run_times": ["structure search with the learned potential PET-MAD and D3 (77 atoms): 157 s on 16 vCPUs (AMD EPYC).", "r²SCAN+rVV10 relaxation of a slab in our DFT code, 5 runs (35 to 77 atoms): 26 to 131 s each on 16 vCPUs (AMD EPYC, Intel Xeon).", "r²SCAN+rVV10 single point of a slab in our DFT code, 5 runs (35 to 77 atoms): 12 to 177 s each on 16 vCPUs (AMD EPYC, Intel Xeon)."]}